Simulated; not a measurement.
{"material": "OsB₂ on BAs(001)", "family": "metallic compounds on III–V and II–VI semiconductors", "design": {"semiconductor": "BAs", "face": "(001)", "contact": "OsB2"}, "name": "OsB₂ on BAs(001)", "semiconductor": "BAs", "semiconductor_face": "(001)", "contact": "OsB2", "contact_structure": "relaxed from COD 1510804", "contact_space_group": "Pmmn", "spin": "none, so any magnetic order is left out", "terminating_element": null, "segregated_element": null, "method": "Periodic cells of alternating semiconductor and contact, each with two interfaces and its own orientation of the contact, which takes the strain. The learned potential PET-MAD chose each cell's endings and arrangement. Our DFT code then relaxed all but the semiconductor's middle in r²SCAN (PAW, 480 eV). A barrier joins r²SCAN's Fermi level to the bulk's HSE06 band edges through the electrostatic potential in that middle, with spin–orbit coupling in the valence edge. It and the interface energy are means of the cell's two interfaces. The interface energy is against the bulk semiconductor and the strained contact, whose strain energy is the learned potential's, at the chemical potentials given, which are in the middle of any range that is left free, and against the pure element for any added atoms. That with no reservoir has each cell at the potentials that favour it least, of those that the two crystals allow. A relaxation has settled once its forces are under 0.12 eV/Å and the next step promises under 0.03 eV, or once they are under 0.35 eV/Å and two steps have gained under 0.03 eV.", "check_against_measurements": {"summary": "This method failed its comparison with measurements on such contacts. Against 47 published barriers of cleanly laid contacts on III–V crystals, nearly all pure metals and two on an antimony-covered face, it was 0.30 eV off (root mean square), and 0.19 eV too low on average. The difference between two contacts on one crystal was 0.22 eV off, which is worse than the 0.17 eV of predicting none, though the difference between two semiconductors under one metal did beat that. These compounds, the ordered alloys and interface energies are unchecked. So these values are this method's, and aren't known to be a real contact's.", "properties": {}}, "notes": ["arsenic's chemical potential is against its layers as r²SCAN relaxed them, which lie much further apart than in grey arsenic", "every interface is clean and at 0 K; the search lets the outer 3 to 4 Å of each crystal mix, which for a reactive metal can take up most or all of the contact, as that may be only 11 Å thick", "the search is short and can miss the lowest arrangement, and the barriers have no image lowering or band bending", "the k-mesh is shifted to leave out the zone's centre, so states at a band's very edge aren't sampled; a negative barrier means that the Fermi level lies in the band, and its size is rough", "VASP supplied the band edges' small steps from the k-mesh to the true extrema, and the spin–orbit shift"], "electron_barrier_eV": 1.27, "hole_barrier_eV": 0.49, "hse06_band_gap_eV": 1.76, "interface_energy_J_per_m2": 1.64, "interface_energy_with_no_reservoir_J_per_m2": 1.79, "values_are": "means over the cells", "cells_without_a_result": 0, "barrier_standard_error_eV": 0.11, "barrier_standard_error_is": "from these cells' scatter", "chemical_potentials_against_the_elements_eV": {"B": -0.1, "As": -0.1, "Os": -0.49}, "cells": [{"contact_face": "(101)", "contact_strains_percent": [2.2, -4.0], "area_angstrom2": 45.8, "formula": "As36B72Os24", "electron_barrier_eV": 1.37, "hole_barrier_eV": 0.39, "interface_energy_J_per_m2": 1.56, "k_mesh": [4, 4, 1], "largest_force_eV_per_angstrom": 0.082, "relaxation_settled": true, "thickest_mixed_layer_angstrom": 0.0, "contact_atoms": 64, "contact_atoms_over_3.6_angstrom_from_the_semiconductors": 40, "structure_from_the_learned_potential": {"lattice_angstrom": [[6.769, 0.0, 0.0], [0.0, 6.769, 0.0], [2.785, 2.78, 34.556]], "species": ["Os", "Os", "Os", "Os", "B", "B", "B", "B", "B", "B", "B", "B", "Os", "Os", "Os", "Os", "As", "As", "As", "As", "B", "B", "B", "B", "As", "As", "As", "As", "B", "B", "B", "B", "As", "As", "As", "As", "B", "B", "B", "B", "As", "As", "As", "As", "B", "B", "B", "B", "As", "As", "As", "As", "B", "B", "B", "B", "As", "As", "As", "As", "B", "B", "B", "B", "As", "As", "As", "As", "B", "B", "B", "B", "As", "As", "As", "As", "B", "B", "B", "B", "As", "As", "As", "As", "Os", "Os", "Os", "Os", "B", "B", "B", "B", "B", "B", "B", "B", "Os", "Os", "Os", "Os", "B", "B", "B", "B", "B", "B", "B", "B", "Os", "Os", "Os", "Os", "B", "B", "B", "B", "B", "B", "B", "B", "Os", "Os", "Os", "Os", "B", "B", "B", "B", "B", "B", "B", "B"], "cartesian_positions_angstrom": [[1.06, 4.185, -13.277], [4.445, 0.8, -13.277], [4.934, 4.665, -12.891], [1.549, 1.28, -12.891], [2.834, 4.672, -12.16], [6.218, 1.288, -12.16], [4.921, 2.586, -12.124], [1.537, 5.971, -12.124], [6.728, 5.147, -11.607], [3.344, 1.763, -11.607], [5.331, 6.498, -11.497], [1.947, 3.114, -11.497], [3.264, 6.493, -10.922], [6.649, 3.108, -10.922], [0.379, 0.212, -10.633], [3.764, 3.597, -10.633], [0.006, 5.027, -9.095], [3.391, 1.643, -9.095], [3.357, 5.139, -8.854], [6.742, 1.754, -8.854], [1.726, 1.706, -7.788], [5.111, 5.091, -7.788], [5.024, 1.67, -7.768], [1.639, 5.054, -7.768], [5.061, 3.386, -6.593], [1.676, 0.001, -6.593], [5.093, 6.766, -6.573], [1.708, 3.381, -6.574], [3.387, 3.399, -5.373], [3.381, 6.758, -5.393], [-0.003, 3.373, -5.393], [0.003, 6.783, -5.373], [3.384, 5.082, -4.181], [3.386, 1.691, -4.195], [0.002, 5.076, -4.195], [-0.001, 1.697, -4.182], [5.077, 1.692, -2.992], [5.077, 5.077, -2.992], [1.692, 1.692, -2.992], [1.692, 5.077, -2.992], [5.077, 3.384, -1.795], [5.077, 6.769, -1.795], [1.692, 3.384, -1.795], [1.692, 6.769, -1.795], [0.0, 6.769, -0.598], [0.0, 3.384, -0.598], [3.384, 6.769, -0.598], [3.384, 3.384, -0.598], [0.0, 1.692, 0.598], [0.0, 5.077, 0.598], [3.384, 1.692, 0.598], [3.384, 5.077, 0.598], [1.692, 5.077, 1.795], [1.692, 1.692, 1.795], [5.077, 5.077, 1.795], [5.077, 1.692, 1.795], [1.692, 6.769, 2.992], [1.692, 3.384, 2.992], [5.077, 6.769, 2.992], [5.077, 3.384, 2.992], [3.385, 3.385, 4.187], [3.383, 6.765, 4.189], [-0.002, 3.38, 4.188], [0.001, 6.77, 4.188], [3.389, 5.074, 5.392], [3.382, 1.692, 5.376], [-0.004, 5.076, 5.375], [0.003, 1.691, 5.392], [5.063, 1.685, 6.57], [1.678, 5.071, 6.568], [1.706, 1.692, 6.59], [5.09, 5.078, 6.59], [5.082, 3.366, 7.767], [1.698, 6.75, 7.767], [1.694, 3.399, 7.788], [5.078, 0.014, 7.791], [3.41, 3.431, 8.964], [0.026, 0.047, 8.965], [6.756, 3.349, 8.981], [3.37, 6.733, 8.982], [3.326, 1.715, 10.052], [6.711, 5.099, 10.052], [0.054, 1.686, 10.289], [3.439, 5.07, 10.289], [1.489, 4.694, 11.83], [4.873, 1.309, 11.831], [1.973, 1.814, 12.124], [5.357, 5.199, 12.124], [1.973, 6.51, 12.691], [5.357, 3.125, 12.691], [6.704, 1.731, 12.808], [3.32, 5.116, 12.808], [2.499, 3.541, 13.324], [5.884, 0.156, 13.324], [0.413, 5.628, 13.358], [3.798, 2.244, 13.359], [0.419, 3.527, 14.088], [3.803, 0.143, 14.088], [0.901, 0.632, 14.474], [4.286, 4.016, 14.474], [2.221, 3.995, 15.198], [5.606, 0.611, 15.198], [4.267, 1.951, 15.197], [0.882, 5.336, 15.197], [1.377, 2.436, 15.753], [4.762, 5.821, 15.753], [2.707, 1.1, 15.757], [6.092, 4.484, 15.757], [6.072, 2.407, 16.512], [2.688, 5.792, 16.512], [3.182, 2.906, 16.841], [6.566, 6.29, 16.841], [1.11, 2.884, 17.599], [4.495, 6.268, 17.599], [3.16, 0.832, 17.599], [6.545, 4.217, 17.599], [0.262, 1.321, 18.156], [3.647, 4.706, 18.156], [1.597, 6.754, 18.158], [4.982, 3.37, 18.158], [4.958, 1.298, 18.911], [1.574, 4.682, 18.911], [2.072, 1.793, 19.24], [5.456, 5.177, 19.24], [6.764, 1.774, 19.999], [3.38, 5.158, 19.999], [2.044, 6.487, 20.002], [5.429, 3.102, 20.002], [5.912, 0.214, 20.559], [2.527, 3.599, 20.559], [0.485, 5.644, 20.559], [3.87, 2.26, 20.559]]}, "structure_relaxed_in_r2scan": {"lattice_angstrom": [[6.769, 0.0, 0.0], [0.0, 6.769, 0.0], [2.824, 2.849, 34.607]], "species": ["Os", "Os", "Os", "Os", "B", "B", "B", "B", "B", "B", "B", "B", "Os", "Os", "Os", "Os", "As", "As", "As", "As", "B", "B", "B", "B", "As", "As", "As", "As", "B", "B", "B", "B", "As", "As", "As", "As", "B", "B", "B", "B", "As", "As", "As", "As", "B", "B", "B", "B", "As", "As", "As", "As", "B", "B", "B", "B", "As", "As", "As", "As", "B", "B", "B", "B", "As", "As", "As", "As", "B", "B", "B", "B", "As", "As", "As", "As", "B", "B", "B", "B", "As", "As", "As", "As", "Os", "Os", "Os", "Os", "B", "B", "B", "B", "B", "B", "B", "B", "Os", "Os", "Os", "Os", "B", "B", "B", "B", "B", "B", "B", "B", "Os", "Os", "Os", "Os", "B", "B", "B", "B", "B", "B", "B", "B", "Os", "Os", "Os", "Os", "B", "B", "B", "B", "B", "B", "B", "B"], "cartesian_positions_angstrom": [[1.054, 4.13, -13.32], [4.439, 0.745, -13.32], [4.94, 4.599, -12.944], [1.556, 1.215, -12.944], [2.816, 4.649, -12.201], [6.2, 1.264, -12.201], [4.897, 2.542, -12.16], [1.512, 5.927, -12.16], [6.725, 5.108, -11.649], [3.34, 1.723, -11.649], [5.333, 6.411, -11.589], [1.949, 3.026, -11.589], [3.241, 6.457, -10.945], [6.626, 3.073, -10.945], [0.335, 0.191, -10.67], [3.719, 3.576, -10.67], [-0.01, 5.005, -9.109], [3.374, 1.621, -9.109], [3.381, 5.134, -8.864], [6.766, 1.75, -8.864], [1.731, 1.717, -7.788], [5.115, 5.102, -7.788], [5.035, 1.678, -7.789], [1.651, 5.062, -7.789], [5.058, 3.389, -6.602], [1.673, 0.004, -6.602], [5.094, 6.774, -6.578], [1.71, 3.389, -6.578], [3.388, 3.403, -5.375], [3.38, 6.761, -5.4], [-0.004, 3.376, -5.4], [0.004, 6.788, -5.375], [3.385, 5.084, -4.184], [3.384, 1.692, -4.199], [-0.0, 5.077, -4.198], [0.001, 1.7, -4.184], [5.077, 1.692, -2.992], [5.077, 5.077, -2.992], [1.692, 1.692, -2.992], [1.692, 5.077, -2.992], [5.077, 3.384, -1.795], [5.077, 6.769, -1.795], [1.692, 3.384, -1.795], [1.692, 6.769, -1.795], [0.0, 6.769, -0.598], [0.0, 3.384, -0.598], [3.384, 6.769, -0.598], [3.384, 3.384, -0.598], [0.0, 1.692, 0.598], [0.0, 5.077, 0.598], [3.384, 1.692, 0.598], [3.384, 5.077, 0.598], [1.692, 5.077, 1.795], [1.692, 1.692, 1.795], [5.077, 5.077, 1.795], [5.077, 1.692, 1.795], [1.692, 6.769, 2.992], [1.692, 3.384, 2.992], [5.077, 6.769, 2.992], [5.077, 3.384, 2.992], [3.383, 3.386, 4.188], [3.38, 6.766, 4.188], [-0.004, 3.381, 4.188], [-0.002, 6.771, 4.188], [3.378, 5.076, 5.394], [3.37, 1.691, 5.378], [-0.014, 5.075, 5.378], [-0.007, 1.691, 5.395], [5.05, 1.686, 6.569], [1.665, 5.07, 6.568], [1.693, 1.694, 6.594], [5.077, 5.078, 6.594], [5.06, 3.364, 7.769], [1.675, 6.748, 7.769], [1.676, 3.401, 7.793], [5.061, 0.016, 7.794], [3.385, 3.422, 8.978], [0.001, 0.038, 8.979], [6.731, 3.341, 8.977], [3.346, 6.726, 8.977], [3.309, 1.691, 10.051], [6.693, 5.076, 10.051], [0.054, 1.698, 10.298], [3.438, 5.082, 10.298], [1.48, 4.735, 11.856], [4.865, 1.35, 11.857], [1.983, 1.83, 12.132], [5.368, 5.214, 12.132], [2.028, 6.506, 12.774], [5.412, 3.121, 12.774], [6.717, 1.728, 12.834], [3.332, 5.113, 12.834], [2.512, 3.558, 13.346], [5.897, 0.173, 13.346], [0.406, 5.638, 13.387], [3.79, 2.253, 13.387], [0.453, 3.514, 14.129], [3.838, 0.129, 14.129], [0.923, 0.629, 14.506], [4.308, 4.013, 14.506], [2.242, 4.001, 15.227], [5.626, 0.616, 15.227], [4.295, 1.934, 15.228], [0.911, 5.318, 15.228], [1.411, 2.436, 15.781], [4.796, 5.82, 15.781], [2.732, 1.107, 15.774], [6.117, 4.491, 15.774], [6.096, 2.407, 16.539], [2.711, 5.791, 16.539], [3.209, 2.91, 16.864], [6.593, 6.294, 16.864], [1.126, 2.888, 17.617], [4.51, 6.273, 17.617], [3.186, 0.825, 17.617], [6.57, 4.21, 17.617], [0.3, 1.325, 18.176], [3.684, 4.71, 18.176], [1.621, 6.769, 18.175], [5.006, 3.385, 18.175], [4.984, 1.303, 18.928], [1.599, 4.688, 18.928], [2.104, 1.8, 19.252], [5.488, 5.184, 19.252], [6.787, 1.782, 20.018], [3.402, 5.166, 20.018], [2.073, 6.486, 20.011], [5.458, 3.101, 20.011], [5.959, 0.218, 20.564], [2.574, 3.603, 20.564], [0.507, 5.658, 20.565], [3.892, 2.273, 20.565]]}}, {"contact_face": "(110)", "contact_strains_percent": [4.3, -1.9], "area_angstrom2": 68.7, "formula": "As60B125Os36", "electron_barrier_eV": 1.16, "hole_barrier_eV": 0.6, "interface_energy_J_per_m2": 1.73, "rough_electron_barriers_at_the_semiconductors_upper_and_lower_faces_from_the_field_in_its_middle_eV": [1.08, 1.25], "k_mesh": [4, 4, 1], "largest_force_eV_per_angstrom": 0.068, "relaxation_settled": true, "thickest_mixed_layer_angstrom": 0.0, "contact_atoms": 107, "contact_atoms_over_3.6_angstrom_from_the_semiconductors": 72, "structure_from_the_learned_potential": {"lattice_angstrom": [[6.769, 0.0, 0.0], [0.0, 10.154, 0.0], [1.492, -2.561, 38.418]], "species": ["Os", "Os", "Os", "Os", "Os", "Os", "B", "B", "B", "B", "B", "B", "B", "B", "B", "B", "B", "B", "Os", "Os", "Os", "Os", "Os", "Os", "B", "B", "B", "B", "B", "B", "As", "As", "As", "As", "As", "As", "B", "B", "B", "B", "B", "B", "As", "As", "As", "As", "As", "As", "B", "B", "B", "B", "B", "B", "As", "As", "As", "As", "As", "As", "B", "B", "B", "B", "B", "B", "As", "As", "As", "As", "As", "As", "B", "B", "B", "B", "B", "B", "As", "As", "As", "As", "As", "As", "B", "B", "B", "B", "B", "B", "As", "As", "As", "As", "As", "As", "B", "B", "B", "B", "B", "B", "As", "As", "As", "As", "As", "As", "B", "B", "B", "B", "B", "B", "As", "As", "As", "As", "As", "As", "B", "B", "B", "B", "B", "B", "As", "As", "As", "As", "As", "As", "B", "B", "B", "B", "B", "B", "As", "As", "As", "As", "As", "As", "B", "B", "B", "B", "B", "Os", "Os", "Os", "Os", "Os", "Os", "B", "B", "B", "B", "B", "B", "B", "B", "B", "B", "B", "B", "Os", "Os", "Os", "Os", "Os", "Os", "B", "B", "B", "B", "B", "B", "B", "B", "B", "B", "B", "B", "Os", "Os", "Os", "Os", "Os", "Os", "B", "B", "B", "B", "B", "B", "B", "B", "B", "B", "B", "B", "Os", "Os", "Os", "Os", "Os", "Os", "B", "B", "B", "B", "B", "B", "B", "B", "B", "B", "B", "B"], "cartesian_positions_angstrom": [[2.067, 5.432, -16.297], [4.361, 2.082, -16.227], [1.429, 1.484, -16.164], [3.733, 8.278, -16.156], [5.988, 4.893, -16.154], [6.626, 8.842, -16.165], [4.179, 6.024, -15.794], [2.568, 3.385, -15.789], [4.846, 0.009, -15.722], [1.939, 9.396, -15.704], [6.442, 2.635, -15.713], [0.334, 6.778, -15.674], [2.181, 4.537, -14.242], [5.154, 5.374, -14.216], [4.51, 1.207, -14.214], [0.582, 1.948, -14.134], [2.888, 8.637, -14.118], [6.737, 7.936, -14.067], [3.303, 6.381, -13.962], [2.736, 2.466, -13.893], [5.558, 3.155, -13.771], [4.968, 9.266, -13.768], [0.504, 5.834, -13.757], [1.13, 9.917, -13.74], [3.784, 4.36, -13.569], [3.169, 0.22, -13.554], [0.95, 3.582, -13.269], [1.568, 7.762, -13.196], [5.368, 6.926, -13.2], [5.954, 1.021, -13.147], [1.575, 6.746, -11.445], [5.2, 0.086, -11.417], [1.678, 2.955, -11.34], [5.144, 3.806, -11.326], [1.639, 0.392, -11.31], [5.103, 6.367, -11.254], [3.432, 0.094, -10.28], [3.326, 6.707, -10.25], [3.402, 3.402, -10.211], [6.771, 10.147, -10.12], [6.77, 6.742, -10.116], [6.759, 3.379, -10.097], [3.381, 8.478, -9.102], [3.426, 1.719, -8.981], [3.336, 5.074, -8.973], [0.007, 8.453, -8.972], [6.719, 1.688, -8.916], [0.065, 5.068, -8.913], [5.054, 8.468, -7.821], [1.716, 8.464, -7.813], [5.069, 5.07, -7.788], [1.701, 1.706, -7.785], [5.057, 1.697, -7.727], [1.712, 5.073, -7.715], [5.069, 6.779, -6.603], [1.704, -0.0, -6.599], [5.06, 10.141, -6.581], [1.713, 6.787, -6.577], [5.067, 3.394, -6.561], [1.702, 3.378, -6.555], [3.379, -0.005, -5.38], [3.385, 3.384, -5.363], [3.393, 6.776, -5.379], [0.0, -0.005, -5.399], [-0.002, 3.386, -5.377], [0.0, 6.781, -5.399], [3.386, 1.689, -4.182], [3.385, 5.082, -4.183], [3.386, 8.463, -4.182], [-0.001, 1.69, -4.191], [0.001, 5.085, -4.192], [0.0, 8.465, -4.192], [5.077, 8.461, -2.992], [5.077, 1.692, -2.992], [5.077, 5.077, -2.992], [1.692, 8.461, -2.992], [1.692, 1.692, -2.992], [1.692, 5.077, -2.992], [5.077, 0.0, -1.795], [5.077, 3.384, -1.795], [5.077, 6.769, -1.795], [1.692, 0.0, -1.795], [1.692, 3.384, -1.795], [1.692, 6.769, -1.795], [0.0, 6.769, -0.598], [0.0, 0.0, -0.598], [0.0, 3.384, -0.598], [3.384, 6.769, -0.598], [3.384, 0.0, -0.598], [3.384, 3.384, -0.598], [0.0, 8.461, 0.598], [0.0, 1.692, 0.598], [0.0, 5.077, 0.598], [3.384, 8.461, 0.598], [3.384, 1.692, 0.598], [3.384, 5.077, 0.598], [1.692, 5.077, 1.795], [1.692, 8.461, 1.795], [1.692, 1.692, 1.795], [5.077, 5.077, 1.795], [5.077, 8.461, 1.795], [5.077, 1.692, 1.795], [1.692, 6.769, 2.992], [1.692, 0.0, 2.992], [1.692, 3.384, 2.992], [5.077, 6.769, 2.992], [5.077, 0.0, 2.992], [5.077, 3.384, 2.992], [3.388, 3.383, 4.182], [3.378, 6.768, 4.188], [3.38, 0.001, 4.197], [-0.006, 3.381, 4.182], [0.006, 6.77, 4.186], [0.003, -0.006, 4.19], [3.381, 5.069, 5.375], [3.366, 8.456, 5.392], [3.394, 1.705, 5.391], [0.002, 5.076, 5.37], [-0.004, 8.456, 5.395], [0.01, 1.69, 5.376], [5.077, 5.102, 6.556], [1.69, 5.034, 6.567], [5.058, 8.446, 6.573], [1.694, 1.725, 6.576], [5.101, 1.682, 6.583], [1.679, 8.455, 6.619], [5.16, 3.42, 7.714], [1.637, 6.681, 7.764], [1.688, 0.076, 7.776], [5.062, 10.106, 7.778], [5.016, 6.783, 7.797], [1.723, 3.38, 7.851], [3.533, 3.371, 8.913], [6.752, 0.022, 8.964], [6.695, 6.71, 8.974], [3.299, 6.717, 9.008], [3.373, 0.009, 9.012], [6.768, 3.44, 9.072], [0.351, 8.422, 10.0], [2.855, 8.447, 10.077], [3.848, 1.733, 10.109], [3.502, 4.985, 10.128], [6.489, 1.703, 10.146], [6.622, 5.127, 10.345], [2.676, 4.606, 11.904], [0.478, 8.043, 12.007], [4.394, 7.292, 12.18], [2.098, 0.468, 12.214], [5.045, 1.193, 12.281], [4.822, 5.165, 12.359], [3.2, 2.302, 12.473], [0.972, 5.778, 12.51], [0.324, 1.648, 12.542], [2.649, 8.513, 12.565], [5.438, 9.122, 12.609], [1.365, 3.622, 12.787], [5.314, 2.931, 12.864], [5.988, 7.041, 12.882], [3.045, 6.223, 12.88], [0.787, 9.612, 12.917], [3.702, 0.24, 12.948], [1.088, 4.788, 14.36], [4.013, 5.556, 14.4], [6.26, 2.209, 14.439], [3.35, 1.436, 14.47], [5.608, 8.193, 14.48], [1.742, 8.945, 14.493], [4.473, 3.336, 14.851], [2.232, 6.702, 14.87], [1.59, 2.746, 14.9], [6.101, 6.114, 14.913], [6.732, 10.09, 14.904], [3.84, 9.511, 14.976], [4.302, 7.236, 15.362], [6.56, 3.873, 15.344], [2.042, 0.488, 15.378], [0.435, 8.012, 15.394], [2.678, 4.638, 15.357], [4.954, 1.27, 15.387], [0.057, 9.179, 16.884], [2.315, 5.793, 16.852], [4.571, 2.426, 16.857], [5.225, 6.546, 16.875], [0.718, 3.173, 16.868], [2.969, 9.939, 16.904], [1.166, 0.912, 17.296], [3.427, 7.677, 17.298], [5.686, 4.303, 17.286], [0.54, 7.111, 17.387], [2.798, 3.735, 17.382], [5.062, 0.359, 17.386], [5.505, 8.244, 17.808], [0.997, 4.864, 17.805], [3.254, 1.481, 17.797], [1.649, 9.002, 17.83], [3.903, 5.62, 17.826], [6.167, 2.247, 17.82], [1.259, 10.167, 19.298], [3.516, 6.783, 19.308], [5.783, 3.411, 19.299], [6.431, 7.542, 19.327], [1.926, 4.16, 19.324], [4.179, 0.771, 19.32], [2.369, 1.894, 19.718], [4.627, 8.669, 19.748], [0.125, 5.294, 19.754], [1.745, 8.101, 19.831], [4.004, 4.726, 19.84], [6.27, 1.346, 19.828], [6.716, 9.234, 20.241], [2.206, 5.854, 20.275], [4.456, 2.466, 20.218], [2.847, 9.988, 20.256], [5.108, 6.615, 20.27], [0.608, 3.231, 20.27], [2.454, 0.99, 21.725], [4.729, 7.774, 21.758], [0.24, 4.402, 21.762], [0.87, 8.534, 21.766], [3.14, 5.144, 21.794], [5.386, 1.774, 21.745]]}, "structure_relaxed_in_r2scan": {"lattice_angstrom": [[6.769, 0.0, 0.0], [0.0, 10.154, 0.0], [1.477, -2.604, 38.448]], "species": ["Os", "Os", "Os", "Os", "Os", "Os", "B", "B", "B", "B", "B", "B", "B", "B", "B", "B", "B", "B", "Os", "Os", "Os", "Os", "Os", "Os", "B", "B", "B", "B", "B", "B", "As", "As", "As", "As", "As", "As", "B", "B", "B", "B", "B", "B", "As", "As", "As", "As", "As", "As", "B", "B", "B", "B", "B", "B", "As", "As", "As", "As", "As", "As", "B", "B", "B", "B", "B", "B", "As", "As", "As", "As", "As", "As", "B", "B", "B", "B", "B", "B", "As", "As", "As", "As", "As", "As", "B", "B", "B", "B", "B", "B", "As", "As", "As", "As", "As", "As", "B", "B", "B", "B", "B", "B", "As", "As", "As", "As", "As", "As", "B", "B", "B", "B", "B", "B", "As", "As", "As", "As", "As", "As", "B", "B", "B", "B", "B", "B", "As", "As", "As", "As", "As", "As", "B", "B", "B", "B", "B", "B", "As", "As", "As", "As", "As", "As", "B", "B", "B", "B", "B", "Os", "Os", "Os", "Os", "Os", "Os", "B", "B", "B", "B", "B", "B", "B", "B", "B", "B", "B", "B", "Os", "Os", "Os", "Os", "Os", "Os", "B", "B", "B", "B", "B", "B", "B", "B", "B", "B", "B", "B", "Os", "Os", "Os", "Os", "Os", "Os", "B", "B", "B", "B", "B", "B", "B", "B", "B", "B", "B", "B", "Os", "Os", "Os", "Os", "Os", "Os", "B", "B", "B", "B", "B", "B", "B", "B", "B", "B", "B", "B"], "cartesian_positions_angstrom": [[2.081, 5.404, -16.345], [4.406, 2.087, -16.302], [1.449, 1.468, -16.236], [3.779, 8.266, -16.219], [6.019, 4.885, -16.172], [6.667, 8.825, -16.163], [4.208, 6.024, -15.808], [2.608, 3.363, -15.838], [4.901, 0.019, -15.756], [2.0, 9.385, -15.728], [6.485, 2.624, -15.727], [0.385, 6.766, -15.682], [2.212, 4.512, -14.247], [5.162, 5.374, -14.21], [4.556, 1.189, -14.248], [0.624, 1.943, -14.149], [2.918, 8.624, -14.097], [6.764, 7.914, -14.035], [3.297, 6.346, -13.99], [2.803, 2.445, -13.992], [5.606, 3.152, -13.785], [5.014, 9.253, -13.803], [0.529, 5.792, -13.781], [1.149, 9.904, -13.769], [3.818, 4.344, -13.568], [3.207, 0.196, -13.633], [1.009, 3.533, -13.265], [1.604, 7.76, -13.2], [5.381, 6.911, -13.236], [6.0, 1.016, -13.189], [1.591, 6.711, -11.442], [5.201, 0.082, -11.442], [1.599, 3.035, -11.302], [5.117, 3.783, -11.332], [1.635, 0.404, -11.344], [5.103, 6.395, -11.266], [3.421, 0.092, -10.297], [3.339, 6.72, -10.248], [3.368, 3.406, -10.226], [6.775, 10.14, -10.144], [6.764, 6.743, -10.124], [6.735, 3.386, -10.085], [3.379, 8.482, -9.101], [3.406, 1.718, -8.995], [3.327, 5.076, -8.976], [0.007, 8.452, -8.982], [6.703, 1.683, -8.926], [0.039, 5.073, -8.906], [5.055, 8.472, -7.825], [1.713, 8.464, -7.817], [5.057, 5.074, -7.783], [1.686, 1.701, -7.791], [5.043, 1.693, -7.735], [1.699, 5.073, -7.718], [5.059, 6.781, -6.604], [1.698, -0.003, -6.603], [5.052, 10.14, -6.584], [1.708, 6.788, -6.58], [5.059, 3.393, -6.567], [1.695, 3.374, -6.561], [3.375, -0.005, -5.381], [3.38, 3.382, -5.364], [3.387, 6.776, -5.379], [-0.004, -0.004, -5.402], [-0.007, 3.384, -5.38], [-0.005, 6.782, -5.402], [3.384, 1.687, -4.183], [3.383, 5.08, -4.185], [3.383, 8.462, -4.184], [-0.003, 1.689, -4.193], [-0.001, 5.084, -4.196], [-0.002, 8.464, -4.195], [5.077, 8.461, -2.992], [5.077, 1.692, -2.992], [5.077, 5.077, -2.992], [1.692, 8.461, -2.992], [1.692, 1.692, -2.992], [1.692, 5.077, -2.992], [5.077, 0.0, -1.795], [5.077, 3.384, -1.795], [5.077, 6.769, -1.795], [1.692, 0.0, -1.795], [1.692, 3.384, -1.795], [1.692, 6.769, -1.795], [0.0, 6.769, -0.598], [0.0, 0.0, -0.598], [0.0, 3.384, -0.598], [3.384, 6.769, -0.598], [3.384, 0.0, -0.598], [3.384, 3.384, -0.598], [0.0, 8.461, 0.598], [0.0, 1.692, 0.598], [0.0, 5.077, 0.598], [3.384, 8.461, 0.598], [3.384, 1.692, 0.598], [3.384, 5.077, 0.598], [1.692, 5.077, 1.795], [1.692, 8.461, 1.795], [1.692, 1.692, 1.795], [5.077, 5.077, 1.795], [5.077, 8.461, 1.795], [5.077, 1.692, 1.795], [1.692, 6.769, 2.992], [1.692, 0.0, 2.992], [1.692, 3.384, 2.992], [5.077, 6.769, 2.992], [5.077, 0.0, 2.992], [5.077, 3.384, 2.992], [3.39, 3.386, 4.183], [3.377, 6.771, 4.19], [3.38, 0.005, 4.198], [-0.005, 3.386, 4.183], [0.009, 6.774, 4.188], [0.006, -0.002, 4.19], [3.386, 5.072, 5.375], [3.365, 8.462, 5.394], [3.398, 1.708, 5.394], [0.004, 5.08, 5.371], [-0.0, 8.463, 5.398], [0.01, 1.694, 5.377], [5.081, 5.108, 6.555], [1.695, 5.044, 6.568], [5.059, 8.454, 6.572], [1.696, 1.73, 6.58], [5.107, 1.692, 6.587], [1.682, 8.463, 6.625], [5.158, 3.429, 7.726], [1.653, 6.694, 7.766], [1.69, 0.078, 7.784], [5.073, 10.121, 7.777], [5.033, 6.785, 7.787], [1.721, 3.39, 7.839], [3.52, 3.396, 8.915], [6.753, 0.025, 8.986], [6.705, 6.719, 8.977], [3.328, 6.734, 8.996], [3.391, 0.026, 9.012], [6.775, 3.459, 9.073], [0.362, 8.42, 10.007], [2.898, 8.46, 10.068], [3.813, 1.761, 10.117], [3.473, 5.011, 10.134], [6.479, 1.723, 10.152], [6.621, 5.147, 10.357], [2.651, 4.64, 11.921], [0.454, 8.085, 12.013], [4.371, 7.326, 12.172], [2.087, 0.507, 12.272], [5.038, 1.228, 12.309], [4.796, 5.191, 12.368], [3.192, 2.344, 12.506], [0.923, 5.779, 12.546], [0.319, 1.692, 12.562], [2.648, 8.575, 12.558], [5.378, 9.131, 12.642], [1.338, 3.652, 12.776], [5.307, 2.96, 12.886], [5.968, 7.051, 12.847], [3.011, 6.262, 12.857], [0.771, 9.624, 12.902], [3.694, 0.271, 12.967], [1.056, 4.783, 14.369], [3.984, 5.567, 14.392], [6.225, 2.228, 14.438], [3.326, 1.434, 14.499], [5.588, 8.203, 14.491], [1.71, 8.946, 14.479], [4.462, 3.347, 14.92], [2.225, 6.709, 14.905], [1.568, 2.761, 14.907], [6.084, 6.122, 14.91], [6.728, 10.098, 14.936], [3.824, 9.517, 15.016], [4.299, 7.23, 15.389], [6.557, 3.88, 15.378], [2.028, 0.49, 15.409], [0.429, 8.018, 15.391], [2.676, 4.651, 15.359], [4.95, 1.27, 15.396], [0.038, 9.15, 16.888], [2.301, 5.773, 16.862], [4.565, 2.412, 16.882], [5.198, 6.534, 16.876], [0.708, 3.158, 16.876], [2.942, 9.937, 16.913], [1.148, 0.881, 17.342], [3.407, 7.657, 17.329], [5.684, 4.293, 17.328], [0.535, 7.087, 17.371], [2.807, 3.727, 17.38], [5.075, 0.356, 17.379], [5.508, 8.22, 17.82], [1.014, 4.842, 17.829], [3.269, 1.46, 17.815], [1.652, 8.983, 17.824], [3.91, 5.609, 17.834], [6.187, 2.244, 17.826], [1.266, 10.13, 19.307], [3.518, 6.732, 19.326], [5.796, 3.369, 19.318], [6.427, 7.511, 19.316], [1.923, 4.134, 19.33], [4.187, 0.741, 19.319], [2.375, 1.853, 19.719], [4.634, 8.626, 19.767], [0.131, 5.26, 19.789], [1.766, 8.074, 19.785], [4.023, 4.691, 19.836], [6.3, 1.317, 19.83], [6.757, 9.186, 20.242], [2.231, 5.825, 20.299], [4.486, 2.431, 20.228], [2.878, 9.959, 20.245], [5.133, 6.582, 20.273], [0.64, 3.197, 20.283], [2.466, 0.934, 21.728], [4.748, 7.729, 21.767], [0.26, 4.338, 21.779], [0.89, 8.48, 21.747], [3.15, 5.091, 21.795], [5.39, 1.734, 21.73]]}}], "notes_on_the_results": {"notes": ["the search could add or remove atoms at the chemical potentials given, as if from a reservoir, and the interface energy includes what that gained; had the two crystals been their only source, with pure elements left over, the same cells would give 1.79 J/m², or less if those elements reacted in turn"]}, "run_times": ["structure search with the learned potential PET-MAD, 5 runs (132 to 239 atoms): 956 to 1,936 s each on 16 vCPUs (AMD EPYC).", "r²SCAN relaxation in our DFT code, 2 runs (132 to 221 atoms): 137 to 387 s each on 16 vCPUs (AMD EPYC).", "r²SCAN single point in our DFT code (132 atoms): 431 s on 16 vCPUs (AMD EPYC).", "r²SCAN single point in our DFT code (221 atoms): 299 s on 16 vCPUs (AMD EPYC)."]}